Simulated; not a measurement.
{"formula": "TlTaO3", "space_group": "P-31c", "property": "orbital make-up of the electronic states", "method": {"name": "r²SCAN+rVV10, with Löwdin's projections of the states", "program": "our DFT code", "known_error": "In our tests on 61 crystals, our DFT code and VASP agreed within 0.05 eV on a centre and 1 point on a share nine times in ten, but another choice of orbitals often changes a share by 10 to 60% of itself, and typically moves a centre by 0.1 eV, or by 0.3 for an early metal's d and 0.7 for a metal's p."}, "notes": ["Our DFT code projects the states on free atoms' orbitals, made orthogonal by Löwdin's method, and our own script averages over energy, so counts and shares are approximate.", "A shell's centre is the mean energy of the middle 80% of its filled states, over all its element's atoms, and its marks are the means around their 10% and 90% points. Its count includes its share of the bonds, so a formally empty shell has one too.", "What a shell has below the lowest energy that is counted, as in the 2s bands of N, O and F, is left out, so its count can be short.", "Energies are from the valence-band top, and states are counted down to −12 eV, or −17 for Tl 6s. A shell may have gaps between its marks, so its centre is a mean and needn't be a level. Weight in a distant band can pull a mark far out, and the centre too.", "The shares of the highest filled and the lowest empty state are means over any states that are degenerate with them. Those within 0.3 eV can differ, since a flatter band nearby can outweigh that state.", "The rest of the states lies in shells that aren't named, such as most elements' outer s, or in no orbital, as between the atoms. Most metals' empty p shells aren't projected on, so their neighbours' counts and shares take in part of that weight.", "These states are calculated without spin–orbit coupling, which would split Ta 5d and Tl 6p.", "The remaining notes are on the crystal's structure and ground state.", "The gap in r²SCAN+rVV10 is typically 20 to 30% too narrow, by our tests.", "With spin–orbit coupling a gap in r²SCAN+rVV10 is usually too narrow, so it needn't be nearer the real one than the gap without."], "structure": {"cell": {"a": 5.353, "c": 13.563}, "sites": [["Tl", "4f", "1/3", "2/3", 0.5596], ["Ta", "2a", 0, 0, 0.25], ["Ta", "2c", "1/3", "2/3", 0.25], ["O", "12i", 0.0596, 0.3334, 0.168]], "relaxed_in": "r²SCAN+rVV10", "starting_structure": "a calculated one from the Open Quantum Materials Database"}, "values": {"filled_shells": {"Tl 6s": {"electrons_per_atom": 1.7, "centre_eV": -3.63, "lower_mark_eV": -6.5, "upper_mark_eV": -1.0}, "Tl 6p": {"electrons_per_atom": 0.6, "centre_eV": -3.71, "lower_mark_eV": -6.2, "upper_mark_eV": -1.4}, "Ta 5d": {"electrons_per_atom": 2.3, "centre_eV": -4.93, "lower_mark_eV": -6.2, "upper_mark_eV": -3.0}, "O 2p": {"electrons_per_atom": 4.9, "centre_eV": -3.56, "lower_mark_eV": -5.8, "upper_mark_eV": -1.8}}, "shares_within_0.3_eV_of_the_valence_band_top_percent": {"Tl 6s": 49, "O 2p": 46, "Tl 6p": 3, "the rest": 2}, "shares_within_0.3_eV_of_the_conduction_band_bottom_percent": {"Tl 6p": 68, "Ta 5d": 21, "O 2p": 4, "Tl 6s": 1, "the rest": 6}, "shares_of_the_highest_filled_state_percent": {"Tl 6s": 51, "O 2p": 46, "Tl 6p": 1, "the rest": 1}, "shares_of_the_lowest_empty_state_percent": {"Tl 6p": 71, "Ta 5d": 21, "O 2p": 2, "the rest": 6}}, "ground_state": {"method": "r²SCAN+rVV10", "program": "our DFT code", "energy_above_hull_meV_per_atom": 39, "magnetic_order": "none"}, "notes_on_the_results": {"notes": ["The remaining notes are on the crystal's structure and ground state.", "The crystal lies 39 meV per atom above another structure of this formula, one from the Materials Project in space group C2/c."]}, "run_times": {"this_property": ["Our DFT code, r²SCAN+rVV10 single point with density of states (20 atoms, 108 k-points, 576-point k-mesh for the density of states): 32 s on 16 vCPUs (Intel Xeon)."]}}